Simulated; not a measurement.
{"formula": "KNb2Cl11", "space_group": "P-1", "property": "spin–orbit splittings at the band edges", "method": {"name": "r²SCAN with spin–orbit coupling", "program": "dft", "known_error": "In our tests on 11 semiconductors with no atom heavier than tellurium, r²SCAN's split-off energies were typically 5% under the measured ones (in Carrier and Wei, arXiv:cond-mat/0403409), while its gaps are usually too narrow, and its spin splittings have had only one test against measurement (Sakano et al., arXiv:1205.3005)."}, "notes": ["The bands, and so the gap, were made self-consistent with spin–orbit coupling, with no atom moved.", "The crystal has an inversion, which with time reversal keeps every level twofold, so no band's spins are split.", "The remaining notes are on the crystal's structure and ground state.", "The gap of a halide in r²SCAN+rVV10 is typically 25 to 35% too narrow, by our tests."], "values": {"r²SCAN_gap_without_the_coupling_eV": 2.35, "r²SCAN_gap_with_the_coupling_eV": 2.34, "valence_top_at": "Γ", "conduction_bottom_at": "Γ", "valence_spin_splitting_meV": 0, "valence_spin_splitting_coefficient_α_eV_Å": 0, "conduction_spin_splitting_meV": 0, "conduction_spin_splitting_coefficient_α_eV_Å": 0}, "structure": {"cell": {"a": 6.678, "b": 6.829, "c": 16.9, "alpha": 79.16, "beta": 78.34, "gamma": 85.23}, "sites": [["K", "2i", 0.2436, 0.2416, 0.0099], ["Nb", "2i", 0.167, 0.6713, 0.1647], ["Nb", "2i", 0.3243, 0.8281, 0.5915], ["Cl", "2i", -0.0007, 0.8763, 0.6583], ["Cl", "2i", 0.048, 0.0363, 0.8518], ["Cl", "2i", 0.1029, 0.5149, 0.8489], ["Cl", "2i", 0.0885, 0.6376, 0.3038], ["Cl", "2i", 0.22, 0.7085, 0.4876], ["Cl", "2i", 0.2558, 0.7206, 0.0108], ["Cl", "2i", 0.314, 0.1689, 0.4994], ["Cl", "2i", 0.3809, 0.3814, 0.1676], ["Cl", "2i", 0.4151, 0.5213, 0.6552], ["Cl", "2i", 0.4499, 0.87, 0.1501], ["Cl", "2i", 0.4631, 0.9935, 0.6737]], "relaxed_in": "r²SCAN+rVV10", "starting_structure": "a calculated one from the Materials Project"}, "ground_state": {"method": "r²SCAN+rVV10", "program": "dft", "energy_above_hull_meV_per_atom": 1, "magnetic_order": "none"}, "notes_on_the_results": {"notes": ["Without the coupling, neither edge is a threefold level that lies clear of the other bands, so no split-off energy is given."]}, "run_times": {"this_property": ["r²SCAN single point (28 atoms, 16 k-points): 14 s on 4 vCPUs (Intel Xeon 6975P-C).", "r²SCAN single point (28 atoms, 60 k-points): 3 s on one H100 GPU.", "r²SCAN single point with band energies, 2 runs (28 atoms, 16 k-points): 30 s (bands at 7 k-points) and 42 s (bands at 58 k-points) on 4 vCPUs.", "r²SCAN+SOC single point with band energies (28 atoms, 16 k-points, with a search for the band edges over many further k-points): 35 s on 16 vCPUs (AMD EPYC).", "Together these used 15 vCPU-minutes and 3 s of an H100."]}}